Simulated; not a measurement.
{"formula": "Hf2Zr3Co2", "space_group": "C2/m", "property": "relaxed structure and formation energy", "method": {"name": "r²SCAN", "program": "dft", "known_error": "On magnetic metals in our tests, it missed measured formation enthalpies by 0.08 eV per atom and volumes by 2% on average. Its competing phases and elements may have used any of our builds. Put on one zero, their energies agreed within 0.13 meV per atom in nine of ten, but about one magnetic run in fifty ended in another state."}, "notes": ["A learned potential took the relaxation's first steps, and DFT finished it. No distortion of lower symmetry was looked for, except any that an order of spins or orbitals brings, so the crystal may be unstable against one.", "The values with spin–orbit coupling rest on a further run, with no atom moved and the spins started along c. All the others leave it out.", "The hull is built from a list of measured and predicted phases of these elements, in the same method. Most of those were relaxed by a learned potential and then loosely by DFT, which in a few left the potential's cell as it was.", "In our tests the cohesive energies of 22 transition metals missed by 0.4 eV per atom on average, and a compound carries its elements' errors in proportion.", "The states at the Fermi level are averaged over about 0.1 eV.", "A label such as Zr1 counts that element's sites, in the structure's order.", "The formation energy is relative to hcp Hf, ω-Zr (lower in r²SCAN than its usual form) and ferromagnetic fcc Co (lower in r²SCAN than its usual form).", "Our list of phases has no other structure of this formula, so none was compared.", "r²SCAN puts the magnetic metals Cr, Fe and Co too low in energy beside many of their compounds, so one that has been made can seem unstable, most of all where that element is among its competing phases. In our tests, the formation energies of CoSb, Co₂P, Zr₂Co, HfCo₂, FeGe, FeSi and Cr₃Si lay about 0.1 to 0.2 eV per atom above measured ones, but those of Pt's alloys with Cr or Fe (CrPt₃, FePt, FePt₃ and Fe₃Pt) lay about as far below.", "r²SCAN can give a metal moments that are too large, or that the real one lacks, and can choose the wrong order."], "caution": "Some of these results are doubtful; see the notes after them.", "values": {"formation_energy_eV_per_atom": -0.147, "energy_above_hull_meV_per_atom": 89, "cohesive_energy_eV_per_atom": 5.75, "band_gap_eV": 0.0, "states_at_fermi_level_per_eV_per_atom": 0.97, "unenhanced_sommerfeld_coefficient_mJ_per_K2_per_mol_of_atoms": 2.28, "density_g_per_cm3": 9.24, "volume_Å3_per_atom": 19.22, "magnetic_order": "antiferromagnetic", "kind_of_order_is_decided_in_this_method": false, "net_moment_μB_per_formula_unit": 0.0, "formation_energy_with_spin_orbit_eV_per_atom": -0.15, "band_gap_with_spin_orbit_eV": 0.0, "states_at_fermi_level_with_spin_orbit_per_eV_per_atom": 0.96, "dimensions_of_bonding": 3, "is_polar": false, "nearest_neighbours_Å": {"Zr–Co": 2.61, "Hf–Co": 2.62}, "neighbours": {"Hf": "2 Co at 2.62 Å (76° apart), 7 Zr at 3.20 to 3.40 Å and 4 Hf (2 at 3.22 and 2 at 3.24 Å) [1 more Co at 3.38 Å]", "Zr1": "4 Co at 2.62 Å, 6 Hf (4 at 3.20 and 2 at 3.40 Å) and 4 Zr (2 at 3.22 and 2 at 3.32 Å)", "Zr2": "3 Co (2 at 2.61 and 1 at 2.82 Å), 6 Zr at 3.03 to 3.32 Å and 4 Hf (2 at 3.33 and 2 at 3.39 Å)", "Co": "5 Zr (2 at 2.61, 2 at 2.62 and 1 at 2.82 Å) and 2 Hf at 2.62 Å"}, "shortest_distances_of_other_pairs_Å": {"Co–Co": 3.22}, "lowest_mixture_of_other_formulas": [{"formula": "HfCo", "space_group": "Pm-3m", "share_of_atoms": 0.571, "formation_energy_eV_per_atom": -0.412, "structure_is_from": "the Materials Project"}, {"formula": "Zr", "share_of_atoms": 0.429}], "energy_above_that_mixture_meV_per_atom": 89}, "structure": {"cell": {"a": 11.048, "b": 3.222, "c": 8.283, "beta": 114.09}, "sites": [["Hf", "4i", 0.3371, 0, 0.1801], ["Zr", "2a", 0, 0, 0], ["Zr", "4i", 0.1115, 0, 0.4378], ["Co", "4i", 0.3303, 0, 0.7679]], "relaxed_in": "r²SCAN", "before_relaxation": {"source": "a calculated one from the Alexandria database", "space_group": "C2/m", "cell": {"a": 10.968, "b": 3.253, "c": 8.122, "beta": 111.54}, "sites": [["Hf", "4i", 0.3363, 0, 0.1859], ["Zr", "2a", 0, 0, 0], ["Zr", "4i", 0.1147, 0, 0.4389], ["Co", "4i", 0.336, 0, 0.7803]]}}, "notes_on_the_results": {"notes": ["The relaxed crystal is itself among the listed phases, one from Alexandria.", "The magnetic order is undecided, since the lowest states are too close to rank with confidence."]}, "run_times": {"relaxation_and_ground_state": ["The learned potential PET-OMat, first guess at the structure, which DFT may not use (7 atoms): 10 s on 4 vCPUs (AMD EPYC).", "r²SCAN single point, 2 runs (7 atoms): 16 s (400 k-points, light settings) and 20 s (100 k-points, spin-polarised) on 4 vCPUs (AMD EPYC).", "r²SCAN single point, 21 runs: from 9 s (7 atoms, 400 k-points, spin-polarised, light settings) to 1.7 min (28 atoms, 100 k-points, spin-polarised, light settings) on 16 vCPUs (AMD EPYC), summing to 12 min.", "r²SCAN relaxation, 5 runs: from 18 s (7 atoms, 288 k-points, 7 steps) to 86 s (14 atoms, 375 k-points, spin-polarised, 5 steps) on 16 vCPUs (AMD EPYC), summing to 4.5 min.", "r²SCAN single point with band energies (14 atoms, 375 k-points, bands at 261 k-points, spin-polarised): 98 s on 16 vCPUs (AMD EPYC).", "r²SCAN single point with density of states (14 atoms, 90 k-points, 720-point k-mesh for the density of states, spin-polarised): 51 s on 16 vCPUs (AMD EPYC).", "r²SCAN+SOC single point with density of states (14 atoms, 90 k-points, 720-point k-mesh for the density of states): 3.0 min on 16 vCPUs (AMD EPYC).", "Together these used 5.9 vCPU-hours."]}}